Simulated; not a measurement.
{"formula": "NiSnS", "space_group": "P2_13", "property": "orbital make-up of the electronic states", "method": {"name": "r²SCAN, with Löwdin's projections of the states", "program": "our DFT code", "known_error": "In our tests on 61 crystals, our DFT code and VASP agreed within 0.05 eV on a centre and 1 point on a share nine times in ten, but another choice of orbitals often changes a share by 10 to 60% of itself, and typically moves a centre by 0.1 eV, or by 0.3 for an early metal's d and 0.7 for a metal's p."}, "notes": ["Our DFT code projects the states on free atoms' orbitals, made orthogonal by Löwdin's method, and our own script averages over energy, so counts and shares are approximate.", "A shell's centre is the mean energy of the middle 80% of its filled states, over all its element's atoms, and its marks are the means around their 10% and 90% points. Its count includes its share of the bonds, so a formally empty shell has one too.", "Energies are from the Fermi level, and states are counted down to −12 eV, or −17 for Sn 5s, Sn 5p and S 3p. A shell may have gaps between its marks, so its centre is a mean and needn't be a level. Weight in a distant band can pull a mark far out, and the centre too.", "Densities of states are of both spins, and are converged to about 5%, except beside narrow peaks and in dips. Those at the Fermi level are averaged over about 0.1 eV, so beside a steep edge they take in its tail.", "The rest of the states lies in shells that aren't named, such as most elements' outer s, or in no orbital, as between the atoms. Most metals' empty p shells aren't projected on, so their neighbours' counts and shares take in part of that weight.", "These states are calculated without spin–orbit coupling, which would split Sn 5p."], "caution": "The crystal's structure or ground state is in some doubt; see the notes after the results.", "structure": {"cell": {"a": 5.884}, "sites": [["Ni", "4a", 0.022, 0.022, 0.022], ["Sn", "4a", 0.375, 0.375, 0.375], ["S", "4a", 0.6267, 0.6267, 0.6267]], "relaxed_in": "r²SCAN", "starting_structure": "a calculated one, made by putting other elements into a structure from the Materials Project or the Crystallography Open Database and relaxing it with the learned potential PET-OMat"}, "values": {"filled_shells": {"Ni 3d": {"electrons_per_atom": 8.8, "centre_eV": -2.07, "lower_mark_eV": -3.9, "upper_mark_eV": -1.1}, "Sn 5s": {"electrons_per_atom": 1.6, "centre_eV": -6.93, "lower_mark_eV": -9.5, "upper_mark_eV": -2.9}, "Sn 5p": {"electrons_per_atom": 2.3, "centre_eV": null, "lower_mark_eV": null, "upper_mark_eV": -0.8}, "S 3p": {"electrons_per_atom": 4.6, "centre_eV": -4.15, "lower_mark_eV": -7.0, "upper_mark_eV": -1.1}}, "states_at_the_fermi_level_per_eV_per_atom": 0.1, "mean_states_per_eV_per_atom_in_ranges_from_the_fermi_level": {"−1.5 to 0 eV": 0.66, "−0.3 to 0 eV": 0.24, "0 to 0.3 eV": 0.12, "0 to 1.5 eV": 0.26}, "shares_at_the_fermi_level_percent": {"Ni 3d": 48, "S 3p": 23, "Sn 5p": 17, "Sn 5s": 5, "the rest": 6}, "states_at_the_fermi_level_per_eV_per_atom_of_its_element": {"Ni 3d": 0.15, "Sn 5s": 0.016, "Sn 5p": 0.053, "S 3p": 0.072}}, "ground_state": {"method": "r²SCAN", "program": "our DFT code", "energy_above_hull_meV_per_atom": 0, "magnetic_order": "none"}, "notes_on_the_results": {"notes": ["Part of Sn 5p lies far down, among the s bands, which pull its lower mark down to −10.5 eV, and can pull its centre too, which comes out at −3.62 eV, so neither is given as a value.", "Within 1.5 eV of the Fermi level the density of states, per eV and atom and averaged over about 0.1 eV, is highest (1.10) at −1.25 eV. It stays above half of that from −2.68 to −0.58 eV, which reaches beyond those 1.5 eV. Within 1.5 eV of the Fermi level it is lowest (0.088) at +0.05 eV.", "The remaining notes are on the crystal's structure and ground state.", "The ground state's bands, in r²SCAN, touch or overlap only slightly, and that functional can close a real gap."]}, "run_times": {"this_property": ["Our DFT code, r²SCAN single point with density of states (12 atoms, 6×6×6 k-mesh, 11×11×11 k-mesh for the density of states): 23 s on 16 vCPUs (AMD EPYC)."]}}